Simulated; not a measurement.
{"formula": "Y2Ni2Zn", "space_group": "Immm", "property": "Bader charges", "method": {"name": "r²SCAN, with Bader's analysis of the density", "program": "our DFT code", "known_error": "In our tests on over 100 crystals, our DFT code's and VASP's mean charges of an element differed by 0.01 e in the median, and by about 0.3 e at most, in perchlorates, where our DFT code's match a calculation with all the electrons."}, "notes": ["A Bader charge is not an oxidation state: in a salt it's usually smaller, and in an alloy it also counts how the atoms share the space.", "Our own script averages the atoms' charges, and gives any maximum of the density on a bond between two like atoms of a non-metal or metalloid to those atoms.", "Electrons between the atoms, as in an electride, count as an atom's unless the density has a maximum there."], "caution": "The crystal's structure or ground state is in some doubt; see the notes after the results.", "structure": {"cell": {"a": 4.216, "b": 5.349, "c": 8.104}, "sites": [["Y", "4i", 0, 0, 0.297], ["Ni", "4g", 0, 0.27, 0], ["Zn", "2b", 0, 0.5, 0.5]], "relaxed_in": "r²SCAN", "starting_structure": "a calculated one from the Alexandria database"}, "values": {"mean_charges_e": {"Y": 1.5, "Ni": -1.19, "Zn": -0.62}, "mean_basin_volumes_Å3": {"Y": 16.2, "Ni": 19.8, "Zn": 19.4}}, "ground_state": {"method": "r²SCAN", "program": "our DFT code", "energy_above_hull_meV_per_atom": 0, "magnetic_order": "none"}, "notes_on_the_results": {"notes": ["The remaining notes are on the crystal's structure and ground state.", "Learned potentials relaxed some other structures of this formula and put them higher, and DFT didn't calculate them, so one may still be lower."]}, "run_times": {"this_property": ["Our DFT code, r²SCAN single point with Bader charges (5 atoms, 1,152 k-points): 23 s on 4 vCPUs (AMD EPYC)."]}}